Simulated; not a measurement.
{"formula": "Na3Cd2USe6", "space_group": "C2/m", "property": "magnetic ordering temperature, exchange couplings and magnons", "method": {"name": "r²SCAN+rVV10 fit to collinear orders' energies, with a classical Monte Carlo", "program": "The DFT code and UppASD 6.0.2", "known_error": "Our tests had too few crystals with such spins to give its error."}, "notes": ["These values belong to the calculated collinear order, which may well not be the real one, and another order would have others.", "The couplings are from the energies of collinear orders, with the relaxed crystal held. 10 runs were made, in cells of up to 24 atoms. The k-meshes have 18 to 24 points.", "The Curie–Weiss temperature is much rougher than an ordering temperature, and can have the wrong sign where couplings compete.", "With the same couplings, quantum spins S would have mean-field and Curie–Weiss temperatures (S + 1)/S times as large as these classical ones.", "The remaining notes are on the crystal's structure and ground state.", "A partly filled 5f shell has several states in r²SCAN, and a calculation can end in one that is up to 0.1 eV per atom above the lowest, with another gap and another ranking of the magnetic orders.", "The ground state's moments on uranium are the spins alone, without the orbital moments that spin–orbit coupling brings. The real moments on uranium, and their order, may be quite different, or they may vanish.", "r²SCAN puts the filled 5f levels of uranium too high and the empty ones too low, so the real gap may be much wider than r²SCAN's.", "r²SCAN+rVV10 can choose the wrong magnetic order, or give one to a crystal that really has none."], "caution": "Some of these results are doubtful; see the notes after them.", "values": {"neel_temperature_K": null}, "structure": {"cell": {"a": 6.949, "b": 12.038, "c": 7.303, "beta": 108.48}, "sites": [["Na", "2a", 0, 0, 0], ["Na", "4g", 0, 0.3307, 0], ["Cd", "4h", 0, 0.1663, 0.5], ["U", "2d", 0, 0.5, 0.5], ["Se", "4i", 0.2514, 0, 0.731], ["Se", "8j", 0.24, 0.3369, 0.7318]], "relaxed_in": "r²SCAN+rVV10", "starting_structure": "a calculated one from the Alexandria database"}, "ground_state": {"method": "r²SCAN+rVV10", "program": "dft", "energy_above_hull_meV_per_atom": 8, "magnetic_order": "antiferromagnetic"}, "notes_on_the_results": {"notes": ["Because of the f moments of U, none of the figures below is given as a value.", "They are fitted to E = −Σ J e·e over pairs of unit vectors, so a positive J favours parallel spins. There are 5 couplings, out to 9.2 Å, which take in those of longer bonds. They have as many terms as there are energies, so nothing tests the fit. The spins are U 1.0 μB, as their shares of the net moment when all are parallel. Spin–orbit coupling is left out, and the functional describes the f moments of U badly, so what follows may be far from the truth.", "The chief couplings in meV, each with the first atom's number of such neighbours and how their spins lie: U–U −0.43 (2 at 6.95 Å, parallel), −0.40 (4 at 6.95 Å, opposed), −0.18 (2 at 7.30 Å, opposed), −0.42 (2 at 8.33 Å, opposed), −0.17 (4 at 9.25 Å, parallel).", "All of one atom's couplings add up to: U +1.27 meV. In such a sum each counts as positive where it favours this order. In the model, parallel spins lie 2.8 meV per spin above this order, with the structure held.", "Cooled in UppASD, the model ends in a spiral or canted state, 0.25 meV per spin below this order. That gain is 28.1% of the cooled state's energy. In that state the U–U pairs at 6.95 Å that are parallel in this order have a mean cosine of −0.92, and the U–U pairs at 6.95 Å that are opposed in this order have a mean cosine of −0.20.", "In a classical Monte Carlo (UppASD) the cooled state orders at 3.7 K, against 6.8 K in mean field. That state isn't the collinear order that was calculated. The order's stiffness depends on distant couplings, which stand in for all longer ones, so the Monte Carlo's figure is rough. The Curie–Weiss temperature is −17 K for these classical spins."]}, "run_times": {"this_property": ["r²SCAN+rVV10 single point, 10 runs (24 atoms, spin-polarised): from 8 s (18 k-points) to 49 s (24 k-points) on 16 vCPUs, summing to 3.6 min.", "UppASD, classical Heisenberg Monte Carlo temperature scan with the model's ground state (2 spins and 14 couplings per cell, supercells of some thousands of spins): 1.7 min on 16 vCPUs (AMD EPYC).", "Together these used 85 vCPU-minutes."]}}